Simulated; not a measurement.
{"formula": "AgZnVO4", "space_group": "I-4", "property": "elastic stiffness", "method": {"name": "r²SCAN, from the stresses under strains of about 1% with the atoms relaxed, at 0 K", "program": "dft", "known_error": "In our tests of r²SCAN on semiconductors and insulators without moments, the bulk modulus was typically 6% from the measured one (167 crystals), and the shear modulus 4%, mostly too high (57)."}, "notes": ["The constants are the independent ones, in Voigt's notation, with x along a and y in the plane of a and b.", "The first three moduli are a polycrystal's, as Hill's means of Reuss's and Voigt's bounds, and they give the sound speeds and the Debye temperature. The hydrostatic bulk modulus is a single crystal's, in the limit of zero pressure. The minimum conductivity is Cahill's estimate of what vibrations alone would carry in the same solid fully disordered, at high temperature, and isn't the crystal's.", "An elastically stable crystal can still have unstable vibrations.", "The remaining notes are on the crystal's structure and ground state.", "r²SCAN puts Cu's and Ag's filled d levels too high, so such a compound's gap is typically 0.8 to 1.5 eV too narrow, and can close."], "values": {"bulk_modulus_GPa": 63.7, "shear_modulus_GPa": 14.8, "young_modulus_GPa": 41.1, "poisson_ratio": 0.39, "elastically_stable": true, "elastic_constants_GPa": {"C11": 79.9, "C12": 48.6, "C13": 59.2, "C33": 82.6, "C44": 17.1, "C66": 16.5, "C16": -0.9}, "density_g_per_cm3": 4.48, "hydrostatic_bulk_modulus_GPa": 63.4, "bulk_modulus_bounds_GPa": [63.4, 64.0], "shear_modulus_bounds_GPa": [14.3, 15.2], "universal_anisotropy_index": 0.3, "bulk_over_shear_modulus": 4.32, "young_moduli_along_x_y_z_GPa": [36.4, 36.4, 28.1], "linear_compressibilities_along_x_y_z_per_TPa": [6.49, 6.49, 2.8], "longitudinal_sound_speed_km_per_s": 4.31, "transverse_sound_speed_km_per_s": 1.81, "mean_sound_speed_km_per_s": 2.05, "debye_temperature_K": 246, "minimum_lattice_thermal_conductivity_W_per_m_K": 0.72}, "structure": {"cell": {"a": 5.113, "c": 8.162}, "sites": [["Ag", "2a", 0, 0, 0], ["Zn", "2b", 0, 0, 0.5], ["V", "2c", 0, 0.5, 0.25], ["O", "8g", 0.1582, 0.2746, 0.3704]], "relaxed_in": "r²SCAN", "starting_structure": "a calculated one from the Alexandria database"}, "ground_state": {"method": "r²SCAN", "program": "dft", "energy_above_hull_meV_per_atom": 19, "magnetic_order": "none"}, "run_times": {"this_property": ["r²SCAN relaxation in a fixed cell for the elastic constants, 4 runs (7 atoms, 6×6×6 k-mesh): from 11 s (4 steps) to 20 s (5 steps) on 16 vCPUs (AMD EPYC), summing to 62 s.", "r²SCAN relaxation in a fixed cell for the elastic constants (7 atoms, 6×6×6 k-mesh, 2 steps): 15 s on 4 vCPUs (Intel Xeon).", "Together these used 18 vCPU-minutes."]}}